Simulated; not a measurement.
{"formula": "CaPtAl", "space_group": "Pnma", "property": "orbital make-up of the electronic states", "method": {"name": "r²SCAN, with Löwdin's projections of the states", "program": "our DFT code", "known_error": "In our tests on 61 crystals, our DFT code and VASP agreed within 0.05 eV on a centre and 1 point on a share nine times in ten, but another choice of orbitals often changes a share by 10 to 60% of itself, and typically moves a centre by 0.1 eV, or by 0.3 for an early metal's d and 0.7 for a metal's p."}, "notes": ["Our DFT code projects the states on free atoms' orbitals, made orthogonal by Löwdin's method, and our own script averages over energy, so counts and shares are approximate.", "A shell's centre is the mean energy of the middle 80% of its filled states, over all its element's atoms, and its marks are the means around their 10% and 90% points. Its count includes its share of the bonds, so a formally empty shell has one too.", "Energies are from the Fermi level, and states are counted down to −12 eV, or −17 for Al 3p. A shell may have gaps between its marks, so its centre is a mean and needn't be a level. Weight in a distant band can pull a mark far out, and the centre too.", "Densities of states are of both spins, and are converged to about 5%, except beside narrow peaks and in dips. Those at the Fermi level are averaged over about 0.1 eV, so beside a steep edge they take in its tail.", "The rest of the states lies in shells that aren't named, such as most elements' outer s, or in no orbital, as between the atoms. Most metals' empty p shells aren't projected on, so their neighbours' counts and shares take in part of that weight.", "The empty d shell of Ca is projected on for the shares, and not for the counts.", "The d shell of Ca is wide enough to take in part of the neighbours' states, so its weight at the Fermi level can be too high.", "These states are calculated without spin–orbit coupling, which would split Pt 5d."], "caution": "The crystal's structure or ground state is in some doubt; see the notes after the results.", "structure": {"cell": {"a": 7.143, "b": 4.276, "c": 7.815}, "sites": [["Ca", "4c", 0.0247, 0.25, 0.1753], ["Pt", "4c", 0.2865, 0.25, 0.8802], ["Al", "4c", 0.1409, 0.25, 0.5626]], "relaxed_in": "r²SCAN", "starting_structure": "a measured one from the Crystallography Open Database"}, "values": {"filled_shells": {"Pt 5d": {"electrons_per_atom": 9.2, "centre_eV": -3.59, "lower_mark_eV": -4.6, "upper_mark_eV": -2.6}, "Al 3p": {"electrons_per_atom": 2.4, "centre_eV": -3.03, "lower_mark_eV": -6.0, "upper_mark_eV": -0.3}}, "states_at_the_fermi_level_per_eV_per_atom": 0.42, "mean_states_per_eV_per_atom_in_ranges_from_the_fermi_level": {"−1.5 to 0 eV": 0.36, "−0.3 to 0 eV": 0.46, "0 to 0.3 eV": 0.48, "0 to 1.5 eV": 0.46}, "shares_at_the_fermi_level_percent": {"Al 3p": 44, "Ca 3d": 23, "Pt 5d": 15, "the rest": 18}, "states_at_the_fermi_level_per_eV_per_atom_of_its_element": {"Ca 3d": 0.29, "Pt 5d": 0.19, "Al 3p": 0.55}}, "ground_state": {"method": "r²SCAN", "program": "our DFT code", "energy_above_hull_meV_per_atom": 0, "magnetic_order": "none"}, "notes_on_the_results": {"notes": ["Within 1.5 eV of the Fermi level the density of states, per eV and atom and averaged over about 0.1 eV, is highest (0.52) at +0.25 eV. Within 1.5 eV of the Fermi level it is lowest (0.22) at −1.30 eV.", "The remaining notes are on the crystal's structure and ground state.", "Learned potentials relaxed some other structures of this formula and put them higher, and DFT didn't calculate them, so one may still be lower."]}, "run_times": {"this_property": ["Our DFT code, r²SCAN single point with density of states, 2 runs (12 atoms, 200 k-points, 1,215-point k-mesh for the density of states): 15 to 25 s each on 16 vCPUs.", "Of these, the runs added for the analysis of the shells used 6.7 vCPU-minutes.", "Of these, the runs added for the analysis of the Fermi level used 4.0 vCPU-minutes."]}}